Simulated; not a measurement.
{"formula": "Mg2SbN3", "space_group": "Cmc2_1", "property": "phonon spectrum", "method": {"name": "harmonic phonons by finite displacements in r²SCAN", "program": "The DFT code for the forces and phonopy 4.13 for the interpolation, with our own scripts for the force constants and sums", "known_error": "In our tests of r²SCAN on insulators without moments, the highest optical frequency at Γ, without any longitudinal shift, was typically 1.3% from the measured one (91 crystals) and the entropy at 298 K 1.2% (62), with nine in ten within about 6 and 4%, but one soft polar mode was 30% too low."}, "notes": ["The force constants are from frozen waves at 6 distinct wavevectors, on a superlattice that is at least 10 Å across.", "The LO–TO splitting is from Born charges and ε∞ found by perturbation theory with r²SCAN.", "The optical frequencies at Γ are without the shift of the longitudinal modes.", "The sums over the modes are given whether or not the crystal survives to each temperature, and leave out anharmonicity and thermal expansion.", "An instability between the calculated wavevectors could be missed, as could a weak one to a uniform strain.", "The Debye temperature is that of a Debye spectrum with the same mean frequency, and can lie far from the usual one, which rests on the sound waves.", "The dispersion's lines are in the reciprocal axes of the conventional cell, and run from Γ up to the wave that doubles the primitive cell. A point with * is interpolated, which is least sure for the lowest branches, and can make a real mode imaginary. At ζ = 0 the longitudinal modes have their shift for that direction.", "Wavevectors q are in the reciprocal axes of the conventional cell.", "The values leave out spin–orbit coupling.", "The remaining notes are on the crystal's structure and ground state.", "The gap in r²SCAN is typically 20 to 30% too narrow, by our tests."], "values": {"has_imaginary_modes": false, "highest_frequency_cm-1": 805, "optical_frequencies_at_gamma_cm-1": [139, 146, 204, 223, 244, 256, 268, 272, 302, 311, 320, 332, 338, 343, 379, 432, 444, 464, 475, 482, 497, 501, 504, 508, 522, 540, 574, 644, 653, 715, 720, 729, 741], "highest_longitudinal_frequency_at_gamma_cm-1": 805, "frequencies_at_zone_boundary_cm-1": {"q = (0, 0, 1/2)": [101, 101, 102, 102, 146, 146, 163, 163, 238, 238, 291, 291, 293, 293, 357, 357, 393, 393, 418, 418, 493, 493, 507, 507, 507, 507, 527, 527, 582, 582, 678, 678, 718, 718, 738, 738], "q = (1, 0, 0)": [101, 101, 127, 155, 177, 177, 178, 189, 256, 264, 282, 282, 296, 297, 315, 359, 361, 363, 430, 459, 472, 478, 484, 496, 511, 512, 512, 528, 565, 577, 644, 657, 715, 729, 770, 780], "q = (1/2, 1/2, 0)": [107, 108, 122, 134, 150, 183, 211, 219, 231, 256, 262, 262, 307, 311, 337, 342, 362, 369, 433, 437, 470, 471, 489, 489, 513, 521, 522, 540, 546, 599, 647, 690, 721, 736, 736, 769], "q = (1/2, 1/2, 1/2)": [125, 125, 135, 135, 173, 173, 197, 197, 207, 207, 238, 238, 272, 272, 354, 354, 391, 391, 434, 434, 492, 492, 498, 498, 520, 520, 539, 539, 582, 582, 670, 670, 724, 724, 747, 747], "q = (1, 0, 1/2)": [127, 127, 139, 139, 167, 167, 199, 199, 208, 208, 225, 225, 305, 305, 322, 322, 405, 405, 435, 435, 494, 494, 506, 506, 519, 519, 534, 534, 575, 575, 652, 652, 738, 738, 750, 750]}, "dispersion_cm-1": {"(ζ, 0, 0)": {"ζ = 0": [0, 0, 0, 139, 146, 204, 223, 244, 256, 269, 272, 302, 313, 320, 332, 338, 344, 379, 432, 449, 464, 482, 486, 497, 501, 504, 522, 540, 562, 574, 644, 653, 715, 729, 741, 805], "ζ = 1/2*": [62, 64, 109, 148, 160, 195, 203, 210, 248, 265, 283, 288, 294, 314, 323, 351, 357, 371, 430, 460, 465, 480, 485, 497, 504, 507, 518, 534, 564, 575, 644, 655, 715, 730, 751, 797], "ζ = 1": [101, 101, 127, 155, 177, 177, 178, 189, 256, 264, 282, 282, 296, 297, 315, 359, 361, 363, 430, 459, 472, 478, 484, 496, 511, 512, 512, 528, 565, 577, 644, 657, 715, 729, 770, 780]}, "(0, ζ, 0)": {"ζ = 0": [0, 0, 0, 139, 146, 204, 223, 244, 256, 268, 272, 302, 311, 324, 332, 338, 343, 379, 432, 444, 464, 475, 482, 501, 502, 504, 508, 540, 562, 603, 644, 705, 715, 720, 741, 764], "ζ = 1/2*": [97, 103, 121, 132, 159, 178, 202, 211, 237, 250, 269, 287, 299, 317, 329, 344, 364, 366, 426, 440, 470, 471, 483, 493, 512, 519, 532, 535, 544, 600, 646, 699, 715, 733, 742, 764], "ζ = 1": [101, 101, 127, 155, 177, 177, 178, 189, 256, 264, 282, 282, 296, 297, 315, 359, 361, 363, 430, 459, 472, 478, 484, 496, 511, 512, 512, 528, 565, 577, 644, 657, 715, 729, 770, 780]}, "(0, 0, ζ)": {"ζ = 0": [0, 0, 0, 139, 146, 204, 223, 244, 256, 268, 272, 305, 311, 320, 332, 339, 343, 379, 432, 444, 475, 482, 497, 497, 501, 508, 522, 535, 574, 588, 653, 701, 715, 720, 729, 755], "ζ = 1/4*": [58, 59, 102, 130, 137, 175, 201, 208, 210, 260, 269, 308, 311, 312, 346, 360, 371, 373, 424, 431, 485, 487, 500, 503, 505, 508, 524, 532, 576, 586, 660, 694, 716, 720, 731, 749], "ζ = 1/2": [101, 101, 102, 102, 146, 146, 163, 163, 238, 238, 291, 291, 293, 293, 357, 357, 393, 393, 418, 418, 493, 493, 507, 507, 507, 507, 527, 527, 582, 582, 678, 678, 718, 718, 738, 738]}}, "density_of_states": {"bin_width_cm-1": 50, "percent_of_modes": [0, 2, 9, 8, 9, 8, 5, 8, 6, 10, 13, 5, 1, 4, 8, 3, 0]}, "mean_frequency_cm-1": 405, "mean_frequency_by_element_cm-1": {"Mg": 323, "Sb": 208, "N": 525}, "debye_temperature_of_the_mean_frequency_K": 777, "widest_gap_cm-1": 41, "branch_groups": [{"branches": 18, "range_cm-1": [0, 405], "kinetic_energy_percent": {"Mg": 53, "Sb": 30, "N": 17}}, {"branches": 12, "range_cm-1": [418, 603], "kinetic_energy_percent": {"N": 79, "Mg": 19}}, {"branches": 2, "range_cm-1": [644, 706], "kinetic_energy_percent": {"N": 93}}, {"branches": 4, "range_cm-1": [714, 805], "kinetic_energy_percent": {"N": 92}}], "zero_point_energy_meV_per_atom": 75.3, "vibrational_free_energy_meV_per_atom": {"50 K": 75, "100 K": 74, "200 K": 68, "298 K": 54, "600 K": -21, "1000 K": -174}, "vibrational_entropy_J_per_K_mol_atoms": {"50 K": 0.7, "100 K": 3.2, "200 K": 9.8, "298 K": 16.1, "600 K": 30.6, "1000 K": 42.6}, "isochoric_heat_capacity_J_per_K_mol_atoms": {"50 K": 1.8, "100 K": 6.0, "200 K": 13.5, "298 K": 18.0, "600 K": 22.7, "1000 K": 24.1}, "isochoric_specific_heat_at_298_K_J_per_g_K": 0.507, "mean_on_site_force_constant_N_per_m": {"Mg": 169, "Sb": 493, "N": 251}, "rms_displacement_along_one_axis_at_298_K_Å": {"Mg": 0.076, "Sb": 0.06, "N": 0.074}, "rms_displacement_along_one_axis_at_0_K_Å": {"Mg": 0.05, "Sb": 0.031, "N": 0.053}, "rms_displacement_by_axis_at_298_K_Å": {"Mg": {"a": 0.073, "b": 0.073, "c": 0.08}, "Sb": {"a": 0.06, "b": 0.061, "c": 0.061}, "N": {"a": 0.072, "b": 0.073, "c": 0.076}}}, "structure": {"cell": {"a": 10.257, "b": 5.897, "c": 5.357}, "sites": [["Mg", "8b", 0.1703, 0.1622, 0], ["Sb", "4a", 0, 0.3244, 0.4942], ["N", "4a", 0, 0.347, 0.8752], ["N", "8b", 0.1606, 0.1745, 0.3893]], "relaxed_in": "r²SCAN", "starting_structure": "a calculated one from the Materials Project"}, "ground_state": {"method": "r²SCAN", "program": "dft", "energy_above_hull_meV_per_atom": 0, "magnetic_order": "none"}, "notes_on_the_results": {"notes": ["The zone's boundary is listed only where a wave doubles the cell. The softest mode there has 66% of its kinetic energy on Sb, 17% on Mg and 16% on N, and moves the atoms mostly along a. Sb moves furthest.", "The remaining notes are on the crystal's structure and ground state.", "An estimate puts this formula's other structure higher. It rests on a stored DFT result in the DFT code's r²SCAN+rVV10, shifted by a fit to the scale of the DFT code's r²SCAN. Only the shift depends on a structure that a learned potential relaxed."]}, "run_times": {"this_property": ["r²SCAN single point (12 atoms, 192 k-points): 24 s on 4 vCPUs (AMD EPYC).", "r²SCAN single point, 88 runs: from 8 s (12 atoms, 192 k-points) to 38 s (24 atoms, 96 k-points) on 16 vCPUs, summing to 27 min.", "r²SCAN DFPT permittivity and Born charges with their ground state (12 atoms, 96 k-points, further k-points of its own for the field's response): 35 s on 16 vCPUs (AMD EPYC).", "phonopy, phonon spectrum and thermal properties from given force constants (12 atoms): 4 s on 4 vCPUs (AMD EPYC).", "phonopy, phonon density of states from given force constants (12 atoms): 2 s on 4 vCPUs (AMD EPYC).", "phonopy, phonon dispersion from given force constants (12 atoms): 2 s on 4 vCPUs (AMD EPYC).", "Together these used 7.3 vCPU-hours."]}}